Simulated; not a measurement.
{"formula": "AlVO4", "space_group": "P6_3mc", "property": "Pockels effect", "method": {"name": "r²SCAN perturbation theory for χ⁽²⁾, the Raman tensors, the Born charges and the vibrations at Γ, in a clamped cell at 0 K and at low optical frequency", "program": "The DFT code, with our own scripts for combining those by Veithen, Gonze and Ghosez's formula", "known_error": "In our tests of χ⁽²⁾, from which the electrons' part follows, on 17 crystals with gaps over 1.5 eV in r²SCAN, a main entry was typically 15% from the one measured with infrared light and at worst 3 times it, in NaNO₂, and small entries were far rougher."}, "notes": ["The electrons' response keeps r²SCAN's own gap, which is about 3.8 eV on its k-mesh, though a mesh can miss the band edges. The electrons' part of r doesn't rest on the vibrations, and is given for its own best directions.", "The remaining notes are on the crystal's structure and ground state.", "In our tests on thirteen oxides of pentavalent V, the gap in r²SCAN was from 13% narrower than the measured one to 30% wider, and more often wider."], "caution": "The crystal's structure or ground state is in some doubt; see the notes after the results.", "values": {"largest_r_pm_per_V": null, "largest_n3r_pm_per_V": null, "largest_n3r_over_the_permittivity_along_the_field_pm_per_V": null, "largest_electrons_part_pm_per_V": 2.06, "refractive_indices_for_light_polarised": {"across c": 1.562, "along c": 1.566}}, "structure": {"cell": {"a": 5.624, "c": 9.169}, "sites": [["Al", "2b", "1/3", "2/3", 0], ["V", "2b", "1/3", "2/3", 0.3754], ["O", "2b", "1/3", "2/3", 0.1903], ["O", "6c", 0.4977, 0.5023, 0.4369]], "relaxed_in": "r²SCAN", "starting_structure": "a calculated one from the Open Quantum Materials Database"}, "ground_state": {"method": "r²SCAN", "program": "dft", "energy_above_hull_meV_per_atom": 39, "magnetic_order": "none"}, "notes_on_the_results": {"notes": ["No r is given. A polar vibration, at 17i cm⁻¹, is too near zero to tell whether the crystal would distort, since for such a vibration a real frequency under 32 cm⁻¹ can't be told from an imaginary one. That vibration's kinetic energy is 100% O.", "The remaining notes are on the crystal's structure and ground state.", "The crystal lies 39 meV per atom above another structure of this formula, one from the Materials Project in space group P-1."]}, "run_times": {"this_property": ["r²SCAN DFPT Raman tensors and χ⁽²⁾ with their ground state (12 atoms, 18 k-points, 48-point k-mesh for the density and further k-points of its own for the field's response): 20 s on 16 vCPUs (AMD EPYC).", "r²SCAN DFPT Γ-point phonons, permittivity and Born charges with their ground state (12 atoms, 48 k-points, further k-points of its own for the field's response): 21 s on 16 vCPUs (AMD EPYC).", "Together these used 11 vCPU-minutes."]}}